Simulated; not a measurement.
{"film": "amorphous Ga–Zn oxide (Ga:Zn = 1:1)", "defect": "one added H", "method": "Plane-wave PAW DFT in VASP 6.6.1, with the potentials In_d, Ga_d_GW, Zn, O and H, at 450 eV, in a periodic amorphous cell of about 72 metal atoms, made self-consistent at the one k-point (¼, ¼, ¼). Each run begins with a rough one in PBEsol, which in a charged cell gives a BRMIX warning, as it starts from neutral atoms. Every run is a single point at a structure that r²SCAN relaxed in our DFT code, in a cell that a learned potential had quenched. A defect's structure is a minimum from a search about one site. It needn't be the lowest there, nor its charge the stable one. The cell has one defect for about 100 O, and a uniform background cancels any charge. Its O are matched to the perfect film's by the least movement, which also names any vacant site, and a distance from the defect is from the nearest of that site and its H. r²SCAN and LAK are meta-GGAs, and HSE06 is a screened hybrid. A quadrupole coupling, as NMR sees it, is C_Q = eQV_zz/h, where V_zz is the largest principal value in size of the electric field gradient at the nucleus, with the atoms at rest and no spin. η is that tensor's asymmetry, from 0 to 1, and near 1 the sign of C_Q means little. Q is 2.85783 for ²H, −25.58 for ¹⁷O, 772 for ¹¹⁵In, 107 for ⁷¹Ga and 122 for ⁶⁷Zn, in mb (Pyykkö, Mol. Phys. 116, 1328, 2018), the last good to 8%. The cores are frozen, so their polarisation is left out. The atoms described are any H, any hydroxyl's O, the nearest metal to any H on metal and, where electrons are trapped, the nearby metal or pair of metals whose spheres gain most s electrons in r²SCAN. Beside an H, those must also match the metals that hold the electrons in our DFT code. If that leaves no O or no metal, the most changed one is added, which is that within 4 Å whose 1s level the defect moves most, up or down. In, Ga and Zn count as bonded to O within 2.65, 2.35 and 2.5 Å, and to H within 2.45, 2.2 and 2.25, and H to O within 1.3.", "film's_making": "The film is modelled by 8 cubic, periodic and stoichiometric cells of 162 atoms, with no surface and no hydrogen of their own. A learned potential cooled each from a melt, at 10 K/ps from 1,900 to 700 K, at no pressure. r²SCAN relaxed the cells to zero pressure, though a cube keeps a shear stress of about 1 GPa, and aged them: it put a vacancy (neutral, and +2) or a proton at each O, or a hydride beside each metal atom, relaxed, undid that and relaxed again, and kept any form that was over 0.04 eV lower with no O–O or metal–metal bond. A wider search can still find lower ones. A sputtered or ALD film isn't made so, and its structure may differ.", "known_errors": "Against PySCF's r²SCAN with all electrons in 11 small molecules, the gradients at In, Ga and Zn were on average 10 to 12% too small with the usual potentials, and 2 to 4% with semicore ones, which free the next s and p shells. With either they were about 4% too small at O, and 3% too large at H. In four cells of amorphous InGaZnO₄, semicore potentials raised In's by 10%, Ga's by 9% and Zn's by 4%. No value here is corrected for that. In five defects' cells with the usual potentials, a cutoff of 600 eV or four k-points moved an element's in r²SCAN by under 1% on average. No larger cell was tried, and no second code has repeated a film.", "lab_check": "Against seven measured couplings of Zn, Ga and O in crystalline oxides and hydroxides, r²SCAN's median miss was 20%, which misses our bar of 15%, LAK's 20% and HSE06's 18%. r²SCAN's were 20 to 26% too small at three Ga, 43% at the one Zn, and up to 17% too large at three O. With semicore potentials, which we tried afterwards, its median miss was 18%. We found none at In or H, or in a film.", "series": "Quadrupole couplings: added H atoms in amorphous Ga–Zn oxide (Ga:Zn = 1:1)", "cell": {"name": "cell 2, site 98", "atoms_with_no_defect": "Ga36 Zn36 O90", "side_Å": 12.53, "film's_density_g/cm³": 5.17}, "charge": "+1", "hydrogen_is": "a hydroxyl", "atoms_within_4_Å_of_the_defect_or_described_below,_by_their_numbers_in_this_cell,_xyz_in_Å": "H 162: 0.00 0.00 0.00; O 98: -0.81 0.36 -0.41; O 89: 1.12 -0.76 1.48; Zn 60: 0.03 1.92 -1.45; O 113: 1.84 -0.80 -1.40; Zn 63: -0.57 -1.83 1.52; Zn 51: -1.88 1.08 1.18; Ga 6: -1.77 -1.39 -1.28; O 84: 1.69 2.03 -0.44; Ga 35: 2.63 0.47 -0.38; O 158: -0.86 -2.64 -0.19; O 92: -0.46 1.97 2.13; Zn 54: 0.61 0.57 2.82; O 73: -2.05 -0.69 2.11; O 75: -1.25 -0.62 -2.87; Zn 47: 0.72 -0.77 -3.01; O 85: -3.45 -0.80 -0.48; O 142: 1.14 1.36 -3.13; Ga 15: 2.62 -1.78 1.85; O 88: 3.70 0.44 1.14; O 147: -0.89 3.59 -1.35", "about_this_form": ["The film doesn't go back once this defect is undone, so its changes include a lasting rearrangement."], "nuclei": [{"nucleus": "²H of atom 162", "is": "a hydroxyl's H", "neighbours_(and_how_many_O_each_metal_has)": "nearest O at 0.977 and 2.00 Å; its O has Zn at 2.05 Å (4 O), Zn at 2.05 Å (4 O), Ga at 2.19 Å (5 O)", "C_Q_MHz": {"r²SCAN": 0.258, "LAK": 0.257, "HSE06": 0.259}, "η": {"r²SCAN": 0.07, "LAK": 0.07, "HSE06": 0.07}}, {"nucleus": "¹⁷O of atom 98", "is": "a hydroxyl's O", "neighbours_(and_how_many_O_each_metal_has)": "Zn at 2.05 Å (4 O), Zn at 2.05 Å (4 O), Ga at 2.19 Å (5 O); H at 0.977 Å", "from_the_defect_Å": 0.98, "in_the_perfect_film": "Ga at 1.90 Å (4 O), Zn at 2.01 Å (4 O), Zn at 2.07 Å (4 O), Ga at 2.11 Å (5 O)", "moved_from_there_Å": 0.2, "in_the_perfect_film_in_r²SCAN": {"C_Q_MHz": 1.8, "η": 0.61}, "C_Q_MHz": {"r²SCAN": -5.29, "LAK": -5.67, "HSE06": -5.32}, "η": {"r²SCAN": 0.49, "LAK": 0.44, "HSE06": 0.49}}, {"nucleus": "⁷¹Ga of atom 35", "is": "the most changed metal within 4 Å", "neighbours": "O at 1.81, 1.83, 1.86 and 1.98 Å; nearest metal Zn at 2.98 Å", "from_the_defect_Å": 2.7, "in_the_perfect_film": "O at 1.80, 1.85, 1.86 and 1.90 Å; nearest metal Zn at 2.66 Å", "moved_from_there_Å": 1.51, "in_the_perfect_film_in_r²SCAN": {"C_Q_MHz": 14.5, "η": 0.65}, "C_Q_MHz": {"r²SCAN": 24.7, "LAK": 25.2, "HSE06": 25.9}, "η": {"r²SCAN": 0.74, "LAK": 0.74, "HSE06": 0.74}}], "other_atoms_within_4_Å": {"columns": "the atom (and its neighbours), its distance from the defect in Å, C_Q in MHz in the perfect film in r²SCAN, the same here in r²SCAN, LAK and HSE06, and η here in r²SCAN", "rows": ["O 89 (GaZn2, was Ga2Zn2) 2.00 2.25 -2.89 -2.74 -3.02 0.91", "Zn 60 (4 O) 2.40 -22.9 -14.9 -15.2 -15.6 0.48", "O 113 (GaZn2) 2.44 5.35 5.10 -4.78 5.28 0.95", "Zn 63 (4 O) 2.45 -17.5 15.1 15.2 15.2 0.76", "Zn 51 (4 O) 2.47 -12.2 -17.2 -17.4 -17.9 0.94", "Ga 6 (5 O) 2.60 -15.0 -16.5 -16.7 -17.4 0.22", "O 84 (Ga2Zn) 2.68 -4.69 4.63 4.33 4.80 0.64", "O 158 (GaZn3, was GaZn2) 2.78 4.68 -3.61 -3.40 -3.77 0.97", "O 92 (GaZn2) 2.94 5.02 5.24 4.85 5.43 0.58", "Zn 54 (4 O) 2.94 -19.3 20.6 20.9 20.9 0.71", "O 73 (Zn4) 3.02 0.96 -0.93 -0.92 -0.89 0.79", "O 75 (GaZn2) 3.19 5.30 5.62 5.32 5.73 0.21", "Zn 47 (4 O) 3.19 23.6 25.2 25.8 25.6 0.30", "O 85 (Ga2Zn2) 3.57 2.90 3.58 3.45 3.67 0.39", "O 142 (GaZn3) 3.60 -1.40 1.82 1.65 1.93 0.26", "Ga 15 (4 O, was 5 O) 3.67 23.3 10.9 11.0 11.6 0.77", "O 88 (Ga2Zn) 3.90 3.74 5.57 5.41 5.62 0.48", "O 147 (GaZn2) 3.94 5.01 5.24 4.84 5.45 0.35"]}, "run_times": ["r²SCAN ground state, with core levels and field gradients, in VASP, 2 runs (162 to 163 atoms): 400 to 513 s each on 16 vCPUs (Intel Xeon).", "LAK ground state, with core levels and field gradients, in VASP (163 atoms): 686 s on 16 vCPUs (AMD EPYC).", "HSE06 ground state, with core levels and field gradients, in VASP (163 atoms): 4,041 s on 16 vCPUs (AMD EPYC)."]}